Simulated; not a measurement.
{"series": "Ti in place of Al at the interfaces of CuAl2 (θ phase)", "what_changes": "the other material or the faces that meet", "about": "These values are gathered from the members' own records, and the series may have further members that aren't given here. A pair of members is compared in the methods that have both. The methods disagree on it if two put it in opposite orders, each by more than any stated margin, and it's otherwise too close to tell if one is within that margin. Signs are counted likewise. A percentage is null where the mean size is within the margin. Agreement between methods doesn't show that they're right.", "quantities": [{"quantity": "segregation energy, in eV: the guest's lowest form at the interface less its lowest in the bulk, so negative where it's bound", "methods_and_checks": [{"for": ["coincidence interface of Al-terminated θ-CuAl2(001) with two sheets of graphene"], "about": "r²SCAN+rVV10 relaxations, from a learned potential's search, with the other methods as single points on those structures, scaled to their own lattices. They're at 0 K, with one guest in a small periodic cell. A guest is kept to its named sort of site, in the bulk too, though it may prefer another. In our tests on 6 cases at interfaces, twice the area moved the lowest segregation energy by 0.04 eV on average (8% of the mean size, and at most 0.11 eV), and the change in the work of separation by 0.07 eV on average (8% of the mean size, and at most 0.18 eV). Harder searches on other potentials found a form over 0.05 eV lower, in the bulk or at the interface, in none of 20 random cases, and on the faces in 4 of 20. None of those tests had a compound wire or SiO2. Too few measurements could be compared to pass or fail our segregation energies at interfaces. Against the only one, a loosely measured enthalpy at Al's interface with Al₂O₃, r²SCAN bound the guest too weakly, by 57% of the measured size."}, {"for": ["coincidence interface of Al-terminated θ-CuAl2(001) with TiN(001)", "coincidence interface of Al-terminated θ-CuAl2(001) with Ti(0001)", "coincidence interface of Al-terminated θ-CuAl2(001) with O-terminated α-quartz SiO2(0001)"], "about": "r²SCAN relaxations, from a learned potential's search, with the other methods as single points on those structures, scaled to their own lattices. They're at 0 K, with one guest in a small periodic cell. A guest is kept to its named sort of site, in the bulk too, though it may prefer another. In our tests on 6 cases at interfaces, twice the area moved the lowest segregation energy by 0.04 eV on average (8% of the mean size, and at most 0.11 eV), and the change in the work of separation by 0.07 eV on average (8% of the mean size, and at most 0.18 eV). Harder searches on other potentials found a form over 0.05 eV lower, in the bulk or at the interface, in none of 20 random cases, and on the faces in 4 of 20. None of those tests had a compound wire or SiO2. Too few measurements could be compared to pass or fail our segregation energies at interfaces. Against the only one, a loosely measured enthalpy at Al's interface with Al₂O₃, r²SCAN bound the guest too weakly, by 57% of the measured size."}], "members": [{"member": "coincidence interface of Al-terminated θ-CuAl2(001) with two sheets of graphene", "note": "In RPBE+D4, at the interface, the program questioned a state or an energy (dispersion_reference_change).", "r²SCAN+rVV10": 0.1, "rev-vdW-DF2": 0.09, "RPBE+D4": 0.05}, {"member": "coincidence interface of Al-terminated θ-CuAl2(001) with TiN(001)", "r²SCAN": -0.04, "PBEsol": -0.17, "RPBE": -0.16}, {"member": "coincidence interface of Al-terminated θ-CuAl2(001) with Ti(0001)", "note": "In r²SCAN, at the interface, the cell without the guest is magnetic, which may be an artefact.", "r²SCAN": -0.19, "PBEsol": -0.17, "RPBE": -0.17}, {"member": "coincidence interface of Al-terminated θ-CuAl2(001) with O-terminated α-quartz SiO2(0001)", "r²SCAN": -0.16, "PBEsol": -0.21, "RPBE": -0.2}], "agreement": {"margin": 0.05, "all methods": {"on_each_member's_sign": {"agree": 2, "disagree": 0, "too_close_to_tell": 2}, "on_each_pair's_order": {"agree": 0, "disagree": 0, "too_close_to_tell": 3}}, "PBEsol against r²SCAN": {"on_each_member's_sign": {"agree": 2, "disagree": 0, "too_close_to_tell": 1}, "on_each_pair's_order": {"agree": 0, "disagree": 0, "too_close_to_tell": 3}, "mean_difference": -0.0533, "mean_absolute_difference_as_percent_of_the_mean_size": 51.3, "mean_absolute_difference_in_changes_between_members_as_percent_of_their_mean_size": 100.0}, "RPBE against r²SCAN": {"on_each_member's_sign": {"agree": 2, "disagree": 0, "too_close_to_tell": 1}, "on_each_pair's_order": {"agree": 0, "disagree": 0, "too_close_to_tell": 3}, "mean_difference": -0.0467, "mean_absolute_difference_as_percent_of_the_mean_size": 46.2, "mean_absolute_difference_in_changes_between_members_as_percent_of_their_mean_size": 93.3}}}, {"quantity": "change in the ideal work of separation, in eV for each guest, when the interface is parted into two free faces, with the guest on the face of the wire", "methods_and_checks": [{"for": ["coincidence interface of Al-terminated θ-CuAl2(001) with two sheets of graphene"], "about": "r²SCAN+rVV10 relaxations, from a learned potential's search, with the other methods as single points on those structures, scaled to their own lattices. They're at 0 K, with one guest in a small periodic cell. A guest is kept to its named sort of site, in the bulk too, though it may prefer another. In our tests on 6 cases at interfaces, twice the area moved the lowest segregation energy by 0.04 eV on average (8% of the mean size, and at most 0.11 eV), and the change in the work of separation by 0.07 eV on average (8% of the mean size, and at most 0.18 eV). Harder searches on other potentials found a form over 0.05 eV lower, in the bulk or at the interface, in none of 20 random cases, and on the faces in 4 of 20. None of those tests had a compound wire or SiO2. This sort missed its lab check, of the sign of a guest's effect on adhesion. With the guest in the lowest form that counted on either face, r²SCAN (in some cases r²SCAN+rVV10) had the right sign in 12 of 13 cases where it lowers a measured adhesion, and in 6 of 11 where it raises one (3 of 11 before we found values on oxides' faces unsound, and stopped counting them). With the guest kept on the wire's face those were 9 of 13 and 9 of 11. Most of the measurements are loose, and a bare face can be far more reactive than a real one."}, {"for": ["coincidence interface of Al-terminated θ-CuAl2(001) with TiN(001)", "coincidence interface of Al-terminated θ-CuAl2(001) with Ti(0001)", "coincidence interface of Al-terminated θ-CuAl2(001) with O-terminated α-quartz SiO2(0001)"], "about": "r²SCAN relaxations, from a learned potential's search, with the other methods as single points on those structures, scaled to their own lattices. They're at 0 K, with one guest in a small periodic cell. A guest is kept to its named sort of site, in the bulk too, though it may prefer another. In our tests on 6 cases at interfaces, twice the area moved the lowest segregation energy by 0.04 eV on average (8% of the mean size, and at most 0.11 eV), and the change in the work of separation by 0.07 eV on average (8% of the mean size, and at most 0.18 eV). Harder searches on other potentials found a form over 0.05 eV lower, in the bulk or at the interface, in none of 20 random cases, and on the faces in 4 of 20. None of those tests had a compound wire or SiO2. This sort missed its lab check, of the sign of a guest's effect on adhesion. With the guest in the lowest form that counted on either face, r²SCAN (in some cases r²SCAN+rVV10) had the right sign in 12 of 13 cases where it lowers a measured adhesion, and in 6 of 11 where it raises one (3 of 11 before we found values on oxides' faces unsound, and stopped counting them). With the guest kept on the wire's face those were 9 of 13 and 9 of 11. Most of the measurements are loose, and a bare face can be far more reactive than a real one."}], "members": [{"member": "coincidence interface of Al-terminated θ-CuAl2(001) with two sheets of graphene", "note": "In RPBE+D4, at the interface, the program questioned a state or an energy (dispersion_reference_change). In RPBE+D4, on the faces, the program questioned a state or an energy (dispersion_reference_change).", "r²SCAN+rVV10": -0.02, "rev-vdW-DF2": -0.02, "RPBE+D4": 0.0}, {"member": "coincidence interface of Al-terminated θ-CuAl2(001) with TiN(001)", "r²SCAN": 0.19, "PBEsol": 0.31, "RPBE": 0.3}, {"member": "coincidence interface of Al-terminated θ-CuAl2(001) with Ti(0001)", "note": "In r²SCAN, at the interface, the cell without the guest is magnetic, which may be an artefact. In r²SCAN, PBEsol and RPBE, on the faces, the cell without the guest is magnetic, and the guest can change its moments. The clean CuAl2 parts more easily within itself, so this isn't where the joint would break, and its own atoms may also gain by staying on the other face. So its faces are metastable, and the value of a guest that disturbs them is unsure by up to about 0.3 eV.", "r²SCAN": 0.28, "PBEsol": 0.28, "RPBE": 0.26}, {"member": "coincidence interface of Al-terminated θ-CuAl2(001) with O-terminated α-quartz SiO2(0001)", "note": "In r²SCAN, PBEsol and RPBE, on the faces, the cell without the guest is magnetic, and the guest can change its moments. The clean CuAl2 parts more easily within itself, so this isn't where the joint would break, and its own atoms may also gain by staying on the other face. So its faces are metastable, and the value of a guest that disturbs them is unsure by up to about 2.6 eV. The bare oxygen-rich face is far more reactive than a real one, and the lowest way of pairing its oxygens wasn't searched for.", "r²SCAN": 0.09, "PBEsol": 0.17, "RPBE": 0.13}], "agreement": {"margin": 0.05, "all methods": {"on_each_member's_sign": {"agree": 3, "disagree": 0, "too_close_to_tell": 1}, "on_each_pair's_order": {"agree": 2, "disagree": 0, "too_close_to_tell": 1}}, "PBEsol against r²SCAN": {"on_each_member's_sign": {"agree": 3, "disagree": 0}, "on_each_pair's_order": {"agree": 2, "disagree": 0, "too_close_to_tell": 1}, "mean_difference": 0.0667, "mean_absolute_difference_as_percent_of_the_mean_size": 35.7, "mean_absolute_difference_in_changes_between_members_as_percent_of_their_mean_size": 63.2}, "RPBE against r²SCAN": {"on_each_member's_sign": {"agree": 3, "disagree": 0}, "on_each_pair's_order": {"agree": 2, "disagree": 0, "too_close_to_tell": 1}, "mean_difference": 0.0433, "mean_absolute_difference_as_percent_of_the_mean_size": 30.4, "mean_absolute_difference_in_changes_between_members_as_percent_of_their_mean_size": 68.4}}}]}